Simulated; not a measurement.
{"material": "amorphous SiO₂/largely crystalline HfO₂ with an oxide layer of 50% Nb and 50% Ta", "family": "dipole layers between amorphous silica and largely crystalline hafnia", "design": {"dopant": "Nb", "codopant": "Ta", "share": 50}, "added_cations_1e14_per_cm2": {"Nb": 3.63, "Ta": 3.63}, "method": "Learned potentials made this structure. NEP89 quenched the two films, and PET-MAD relaxed them, and then, with every mass set to 25 u, melted the middle of the stack at 5000 K, held it at 3200 K for 4.5 ps, cooled it to 1400 K in 9 ps and then to 100 K, and relaxed it. r²SCAN at 500 eV (PAW, Γ point, dipole correction) then relaxed it for up to 12 steps, towards 0.12 eV/Å. Atoms tagged 0 stayed where the potentials put them, and those tagged 2 moved as one body. The undoped stacks' and crystalline oxides' values were calculated beforehand in the DFT code, with the same PAW files. A threshold shift is the vacuum step of a blank, which is the same stack with a layer of HfO₂, less this stack's.", "check_against_measurements": "This method missed its check: for six elements, differences between mean shifts were 0.32 V off, where 0.25 was allowed and predicting no change gives 0.44. That supports a large change's direction, and not its size. The other quantities are unchecked. No measured shift was compared for Nb.", "limits": "There is no silicon channel, gate metal or fixed charge, and the layer was put at the interface by hand. The potentials have no explicit long-range electrostatics. PET-MAD's energies favour large dipoles more than r²SCAN's do, so it probably exaggerates differences between layers. The slab's free faces can set its gap. The melt's height is fixed by an assumed volume for each oxide, which the added thickness mostly repeats.", "note": "This is one small glass. Its step scatters from glass to glass by 0.6 to 1.2 V, depending on the layer, so only the mean of many is a prediction. A state's shares are as the DFT code divides it among the atoms, and another division would give other shares.", "zero_of_the_shifts": "The blank only adds HfO₂ to HfO₂, which should shift nothing, yet its vacuum step lies 0.26 ± 0.05 V from that of the stack with no layer, for an unknown cause. So the zero of these shifts is unsure by about that much, and those from the blank were mostly more negative than the measured ones. This layer's mean shift is negative from the blank and positive from the stack with no layer, so the calculation doesn't show which way it moves a threshold.", "threshold_shift_of_all_cells_V": {"mean": -0.201, "standard_error": 0.067, "cells": 128, "mean_from_the_stack_with_no_layer": 0.063}, "r2SCAN": {"vacuum_step_hafnia_less_silica_eV": -1.327, "slab_gap_eV": 3.526, "highest_filled_state_shares": {"Si": 0.0, "O": 0.92, "Hf": 0.01, "Ta": 0.04, "Nb": 0.04}, "lowest_empty_state_shares": {"Si": 0.02, "O": 0.31, "Hf": 0.0, "Ta": 0.04, "Nb": 0.62}, "threshold_shift_V": -0.514, "largest_force_left_eV_per_angstrom": 0.28, "dopants": {"Nb": {"effective_coordination_number": 4.17, "oxygen_bond_angstrom": 1.895, "share_of_its_oxygens_on_Si": 0.33, "share_of_its_oxygens_on_Hf": 0.39}, "Ta": {"effective_coordination_number": 5.51, "oxygen_bond_angstrom": 1.967, "share_of_its_oxygens_on_Si": 0.29, "share_of_its_oxygens_on_Hf": 0.38}}, "Si_O_Si_bridges": 41, "oxygens_on_one_Si": 14, "O_O_bonds": 0}, "structure_from_the_learned_potentials": {"cell_angstrom": [10.5, 10.5, 30.0], "elements": "Si O O O O Si Si O O O Si O Si O O Si Si O Si Si O O O O O O O Si O O Si O O O O O O O Si O Si Si O O Si O Si O O O O Si O O O O Si O O O Si O O Si O O Si O O Si Si Si O O O O Hf O O Hf Hf O O O O O Hf O O O O O Hf O O O Hf O O O O O O Hf O O Hf Hf Hf O O O O O Hf O O Hf Hf Hf O O Hf O O Hf O O O O Hf Hf O O Hf O Hf O Hf Hf O Hf Hf O O Ta O O Nb O O O O Nb O Nb O Ta Ta O O Nb O O O O O O O O O Ta", "tags": "1111101001001000110101010100110100111100100110101001001000011110010110111121112112111211121211222122111121221212211111122222212121221122221222221111111111111111111111111111", "positions_angstrom": [[0.395, 9.78, 13.784], [5.722, 8.888, 10.032], [1.289, 7.364, 11.432], [7.033, 9.269, 12.208], [7.494, 4.103, 13.496], [1.683, 9.349, 6.004], [9.186, 6.822, 9.69], [3.358, 4.165, 8.6], [4.925, 0.256, 5.761], [8.31, 8.008, 10.34], [9.61, 0.079, 6.188], [5.833, 0.377, 8.228], [2.632, 0.478, 10.713], [0.012, 7.313, 8.88], [5.95, 8.423, 5.432], [5.747, 9.278, 8.498], [7.839, 2.123, 10.089], [9.78, 2.652, 13.529], [7.364, 8.308, 6.276], [6.63, 0.348, 12.265], [2.105, 6.207, 7.847], [7.832, 1.115, 13.056], [8.967, 1.576, 6.01], [10.248, 0.132, 12.564], [4.511, 8.769, 7.553], [5.274, 0.377, 13.155], [7.072, 8.589, 7.859], [4.584, 9.181, 5.958], [6.841, 0.96, 10.712], [3.063, 9.402, 10.92], [1.116, 0.447, 8.309], [1.73, 9.025, 13.297], [8.209, 4.13, 6.7], [3.106, 8.949, 5.281], [4.603, 5.026, 12.012], [9.554, 4.514, 15.181], [7.14, 3.569, 10.507], [9.762, 8.778, 14.46], [8.014, 2.541, 6.932], [8.266, 6.064, 8.601], [6.865, 8.244, 10.996], [0.682, 6.831, 7.475], [0.907, 7.991, 6.397], [0.758, 5.176, 12.923], [4.539, 6.502, 11.368], [1.533, 2.036, 8.294], [9.326, 1.446, 12.494], [8.243, 2.182, 8.504], [1.592, 5.067, 10.297], [2.145, 10.183, 7.316], [6.48, 2.259, 6.524], [2.438, 8.355, 11.998], [10.131, 0.107, 7.746], [10.202, 5.732, 6.819], [0.26, 9.538, 17.13], [7.892, 6.78, 6.107], [8.597, 5.654, 7.051], [3.987, 2.076, 7.334], [8.492, 9.428, 5.868], [9.684, 5.876, 10.908], [4.134, 4.427, 15.646], [3.838, 6.408, 9.902], [9.22, 1.98, 10.964], [5.31, 1.259, 6.965], [0.48, 10.253, 5.31], [3.465, 1.605, 9.836], [3.064, 2.584, 8.532], [1.234, 0.168, 9.896], [3.735, 7.454, 12.384], [2.675, 5.5, 9.167], [0.722, 5.837, 11.459], [8.607, 3.4, 14.461], [2.668, 5.045, 15.102], [7.986, 9.97, 16.755], [2.026, 9.324, 22.906], [0.256, 0.152, 21.022], [7.391, 9.403, 19.409], [4.088, 8.044, 20.312], [9.024, 9.324, 22.904], [6.128, 6.524, 17.122], [2.229, 7.089, 20.574], [3.776, 8.998, 24.718], [3.865, 5.552, 21.017], [2.013, 5.737, 19.156], [0.248, 4.272, 17.491], [2.022, 1.352, 22.704], [0.383, 4.241, 19.554], [0.206, 5.478, 21.136], [1.546, 2.671, 15.911], [5.525, 4.072, 22.904], [5.52, 5.496, 18.902], [9.026, 4.076, 22.907], [5.709, 6.807, 20.554], [7.262, 0.142, 21.051], [3.775, 1.305, 24.658], [0.274, 6.557, 24.669], [3.777, 10.437, 23.188], [7.403, 8.021, 20.934], [7.276, 6.556, 24.664], [2.026, 4.076, 22.902], [4.351, 7.816, 17.181], [7.184, 2.62, 20.934], [9.477, 5.838, 18.95], [5.545, 1.314, 20.56], [0.278, 3.746, 24.717], [0.356, 8.011, 20.733], [5.525, 7.852, 24.294], [0.274, 10.439, 23.189], [7.008, 3.908, 19.332], [7.274, 3.746, 24.719], [0.259, 2.704, 20.979], [0.274, 9.0, 24.717], [9.023, 1.352, 22.707], [3.684, 0.584, 20.998], [3.664, 4.468, 19.1], [2.237, 3.17, 19.572], [3.858, 4.072, 17.194], [8.984, 1.728, 20.646], [9.155, 6.912, 20.6], [9.024, 7.852, 24.295], [9.026, 6.603, 22.71], [3.777, 6.556, 24.666], [5.525, 2.6, 24.294], [5.523, 1.351, 22.708], [0.275, 1.306, 24.66], [1.85, 1.47, 20.558], [7.273, 8.997, 24.718], [1.296, 0.808, 18.716], [5.523, 6.599, 22.71], [6.164, 6.815, 11.375], [9.025, 2.601, 24.293], [2.024, 7.853, 24.298], [2.681, 0.993, 12.224], [7.318, 5.405, 20.888], [0.276, 5.191, 23.195], [5.526, 9.322, 22.902], [3.776, 5.19, 23.193], [7.276, 1.305, 24.665], [0.265, 9.529, 19.24], [7.276, 5.188, 23.192], [2.024, 6.603, 22.713], [2.025, 2.601, 24.29], [7.276, 10.439, 23.191], [3.775, 3.747, 24.718], [0.659, 0.306, 14.974], [1.524, 0.898, 16.562], [9.082, 8.358, 18.896], [7.874, 7.257, 16.397], [8.324, 1.328, 17.091], [5.255, 2.575, 12.257], [2.313, 3.029, 13.391], [5.031, 3.059, 19.731], [5.489, 10.322, 19.076], [3.968, 9.094, 18.421], [3.126, 10.374, 17.378], [1.285, 4.003, 14.439], [8.918, 0.402, 19.07], [9.36, 8.542, 16.284], [3.828, 1.618, 13.668], [3.087, 0.814, 15.096], [7.93, 2.395, 15.518], [6.199, 4.01, 12.099], [7.537, 4.902, 17.45], [6.266, 7.854, 18.741], [9.01, 3.349, 19.375], [10.098, 1.61, 17.007], [10.399, 6.943, 16.518], [2.13, 8.652, 19.095], [4.534, 3.147, 14.723], [5.272, 5.573, 15.604], [7.039, 2.129, 18.189], [9.408, 5.418, 17.042]]}, "structure_after_r2SCAN": {"cell_angstrom": [10.5, 10.5, 30.0], "elements": "Si O O O O Si Si O O O Si O Si O O Si Si O Si Si O O O O O O O Si O O Si O O O O O O O Si O Si Si O O Si O Si O O O O Si O O O O Si O O O Si O O Si O O Si O O Si Si Si O O O O Hf O O Hf Hf O O O O O Hf O O O O O Hf O O O Hf O O O O O O Hf O O Hf Hf Hf O O O O O Hf O O Hf Hf Hf O O Hf O O Hf O O O O Hf Hf O O Hf O Hf O Hf Hf O Hf Hf O O Ta O O Nb O O O O Nb O Nb O Ta Ta O O Nb O O O O O O O O O Ta", "tags": "1111101001001000110101010100110100111100100110101001001000011110010110111121112112111211121211222122111121221212211111122222212121221122221222221111111111111111111111111111", "positions_angstrom": [[0.703, 10.023, 13.662], [5.748, 8.91, 10.039], [1.383, 7.409, 11.283], [7.086, 9.238, 12.223], [7.668, 4.146, 13.306], [1.683, 9.349, 6.004], [9.195, 6.824, 9.688], [3.358, 4.165, 8.6], [4.925, 0.256, 5.761], [8.34, 8.033, 10.317], [9.61, 0.079, 6.188], [5.833, 0.377, 8.228], [2.681, 0.494, 10.695], [0.012, 7.313, 8.88], [5.95, 8.423, 5.432], [5.747, 9.278, 8.498], [7.915, 2.194, 10.098], [9.96, 2.76, 13.44], [7.364, 8.308, 6.276], [6.857, 0.347, 12.269], [2.105, 6.207, 7.847], [8.112, 1.055, 13.028], [8.967, 1.576, 6.01], [10.582, 0.347, 12.417], [4.511, 8.769, 7.553], [5.538, 0.546, 13.178], [7.072, 8.589, 7.859], [4.584, 9.181, 5.958], [7.028, 0.952, 10.725], [3.154, 9.439, 10.85], [1.116, 0.447, 8.309], [1.847, 9.006, 13.2], [8.209, 4.13, 6.7], [3.106, 8.949, 5.281], [4.585, 5.02, 11.832], [9.73, 4.762, 14.944], [7.194, 3.607, 10.543], [9.969, 9.277, 14.433], [8.014, 2.541, 6.932], [8.266, 6.064, 8.601], [6.9, 8.249, 10.981], [0.682, 6.831, 7.475], [0.907, 7.991, 6.397], [0.931, 5.329, 12.903], [4.588, 6.518, 11.264], [1.533, 2.036, 8.294], [9.53, 1.56, 12.411], [8.243, 2.182, 8.504], [1.605, 5.054, 10.291], [2.145, 10.183, 7.316], [6.48, 2.259, 6.524], [2.534, 8.361, 11.894], [10.131, 0.107, 7.746], [10.202, 5.732, 6.819], [0.737, 9.852, 16.874], [7.892, 6.78, 6.107], [8.597, 5.654, 7.051], [3.987, 2.076, 7.334], [8.492, 9.428, 5.868], [9.726, 5.919, 10.926], [4.655, 4.85, 15.184], [3.847, 6.459, 9.817], [9.337, 2.111, 10.903], [5.31, 1.259, 6.965], [0.48, 10.253, 5.31], [3.478, 1.629, 9.827], [3.064, 2.584, 8.532], [1.272, 0.172, 9.898], [3.826, 7.474, 12.301], [2.675, 5.5, 9.167], [0.781, 5.903, 11.422], [8.812, 3.586, 14.292], [3.105, 5.327, 14.825], [8.311, 10.343, 16.744], [2.512, 9.739, 22.544], [0.797, 0.562, 20.701], [7.793, 9.802, 18.987], [4.513, 8.381, 20.051], [9.51, 9.739, 22.543], [6.438, 6.735, 16.773], [2.615, 7.394, 20.236], [4.262, 9.413, 24.357], [4.287, 5.908, 20.647], [2.45, 6.086, 18.757], [0.681, 4.751, 17.055], [2.508, 1.766, 22.343], [0.827, 4.607, 19.107], [0.72, 5.867, 20.726], [1.957, 2.98, 15.831], [6.011, 4.487, 22.543], [6.01, 5.873, 18.654], [9.512, 4.491, 22.546], [6.159, 7.209, 20.22], [7.744, 0.545, 20.668], [4.261, 1.72, 24.297], [0.76, 6.972, 24.308], [4.263, 10.852, 22.826], [7.855, 8.41, 20.511], [7.762, 6.971, 24.302], [2.512, 4.491, 22.541], [4.606, 7.819, 16.998], [7.719, 3.084, 20.685], [9.743, 6.07, 18.635], [6.053, 1.72, 20.149], [0.764, 4.161, 24.356], [0.746, 8.384, 20.418], [6.011, 8.267, 23.933], [0.76, 10.854, 22.827], [7.466, 4.282, 19.056], [7.76, 4.161, 24.358], [0.697, 3.124, 20.543], [0.76, 9.415, 24.356], [9.509, 1.767, 22.346], [4.175, 1.038, 20.641], [4.134, 4.876, 18.718], [2.706, 3.548, 19.121], [4.619, 4.58, 16.788], [9.437, 2.098, 20.3], [9.572, 7.26, 20.238], [9.51, 8.267, 23.934], [9.512, 7.018, 22.349], [4.263, 6.971, 24.305], [6.011, 3.015, 23.932], [6.009, 1.766, 22.346], [0.761, 1.721, 24.299], [2.352, 1.897, 20.218], [7.759, 9.412, 24.357], [1.837, 1.13, 18.41], [6.009, 7.014, 22.349], [6.213, 6.802, 11.305], [9.511, 3.016, 23.932], [2.51, 8.268, 23.937], [2.839, 0.999, 12.227], [7.794, 5.794, 20.58], [0.762, 5.606, 22.834], [6.012, 9.737, 22.541], [4.262, 5.605, 22.832], [7.762, 1.72, 24.304], [0.743, 9.883, 18.965], [7.762, 5.603, 22.831], [2.51, 7.018, 22.352], [2.511, 3.016, 23.929], [7.762, 10.854, 22.83], [4.261, 4.162, 24.357], [1.328, 0.545, 14.696], [2.022, 1.122, 16.349], [9.539, 8.667, 18.483], [8.235, 7.519, 16.217], [8.75, 1.71, 17.016], [5.251, 2.549, 11.876], [2.554, 3.208, 13.295], [5.481, 3.514, 19.455], [5.863, 10.594, 18.806], [4.44, 9.26, 18.13], [3.572, 10.457, 17.026], [1.646, 4.255, 14.413], [9.484, 0.694, 18.822], [9.702, 8.866, 16.245], [4.085, 1.838, 13.431], [3.66, 1.4, 15.128], [8.166, 2.675, 15.469], [6.168, 4.029, 12.113], [7.833, 5.122, 17.085], [6.611, 8.254, 18.337], [9.459, 3.506, 18.749], [10.498, 1.782, 16.633], [10.735, 7.267, 16.188], [2.575, 8.952, 18.838], [5.045, 3.595, 14.171], [5.743, 6.033, 15.025], [7.33, 2.231, 18.257], [9.688, 5.762, 16.676]]}, "run_times": ["melt and quench of 2 cells with the learned potential PET-MAD, 64 runs (172 atoms): 2,566 to 5,999 s each on 4 vCPUs (AMD EPYC, Intel Xeon).", "r²SCAN relaxation, 128 runs (172 atoms): 135 to 1,030 s each on 16 vCPUs (AMD EPYC, Intel Xeon).", "HSE06 single point, 4 runs (172 atoms): 442 to 1,088 s each on 16 vCPUs (AMD EPYC, Intel Xeon)."]}